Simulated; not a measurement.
{"formula": "Ni2MnGa", "space_group": "Fm-3m", "property": "relaxed structure and ground state", "method": {"name": "PBE+D3", "program": "dft", "in_general": "The crystal is relaxed with density functional theory in a plane-wave PAW code, using PBE+D3, with spin. That is PBE, a GGA functional, with the D3(BJ) correction for dispersion forces. DFT starts from a learned potential's guess (PET-MAD or PET-OMat) where that lies near the starting structure, and from the starting structure too where the guess goes far. A few collinear magnetic orders are tried wherever a moment survives, and the relaxation keeps the starting symmetry unless such an order lowers it. All this is at 0 K, for perfectly ordered crystals, without zero-point energy, spin–orbit coupling or a Hubbard U."}, "values": {"volume_Å3_per_atom": 11.81, "density_g_per_cm3": 8.51, "formation_energy_eV_per_atom": -0.297, "band_gap_eV": 0.0, "magnetic_order": "ferromagnetic", "net_spin_moment_μB_per_formula_unit": 4.05, "largest_atomic_spin_moment_μB": 3.24}, "structure": {"cell": {"a": 5.739}, "sites": [["Ni", "8c", 0.25, 0.25, 0.25], ["Mn", "4a", 0, 0, 0], ["Ga", "4b", 0.5, 0.5, 0.5]], "relaxed_in": "PBE+D3", "starting_structure": "a calculated one from the Materials Project", "before_relaxation": {"space_group": "Fm-3m", "cell": {"a": 5.768}, "sites": [["Ni", "8c", 0.25, 0.25, 0.25], ["Mn", "4a", 0, 0, 0], ["Ga", "4b", 0.5, 0.5, 0.5]]}}, "notes_on_the_results": {"notes": ["Relaxed Ni₂MnGa: space group Fm-3m, 4 atoms in the primitive cell, 11.81 Å³ per atom, 8.51 g/cm³", "Neighbours: Ni has 4 Mn at 2.49 Å, 4 Ga at 2.49 Å and 6 Ni at 2.87 Å. Mn has 8 Ni at 2.49 Å and 6 Ga at 2.87 Å. Ga has 8 Ni at 2.49 Å and 6 Mn at 2.87 Å.", "Formation energy: −0.297 eV per atom, from ferromagnetic fcc Ni (space group Fm-3m), antiferromagnetic γ-Mn (space group I4/mmm, not its usual form) and α-Ga (space group Cmce).", "Magnetism: ferromagnetic, with a net moment of 4.05 μB per formula unit (μ₀M = 0.999 T). The moments within atomic spheres, whose radii are about 0.4 of each atom's shortest bond and so grow with it, are Ni 0.38, Mn 3.24, Ga −0.03 μB.", "This is the lowest state found from six collinear starts. On the structure relaxed from parallel spins, rougher runs with fewer k-points give the states these energies in meV per Mn, by the share of Mn–Mn pairs that are opposed: parallel, 0; 1/4 at 4.06 Å and half at 5.74 Å, +50; 2/3 at 4.06 Å and 1/3 at 5.74 Å, +66; half at 4.06 Å and all at 5.74 Å, +68. With each relaxed and with the full k-points, the best other state of short period lies 71 meV per Mn higher. An order that turns over less often, as with two layers up and two down, or unevenly, as with one spin in four, lies closer to parallel spins, at +50 meV per Mn in the rougher runs, but isn't counted as the best other state. At least one more order whose period is longer than the shortest in its direction lies closer too, and isn't counted either. The list leaves out further states, from +80 up.", "Band gap (PBE+D3): none, so it is a metal. The density of states at the Fermi level, averaged over about 0.1 eV, is 0.65 per eV per atom. Its spin polarisation is 29%, in favour of the minority spin."]}, "run_times": {"this_calculation": ["PBE+D3 single point, 10 runs (spin-polarised): from 3 s (4 atoms, 9×9×9 k-mesh, light settings) to 19 s (8 atoms, 864 k-points) on 4 vCPUs, summing to 82 s.", "PBE+D3 relaxation, 2 runs (4 atoms, spin-polarised, 4 steps): 18 s (9×9×9 k-mesh) and 30 s (16×16×16 k-mesh) on 4 vCPUs.", "PBE+D3 relaxation (8 atoms, 864 k-points, spin-polarised, 4 steps): 28 s on 16 vCPUs (Intel Xeon).", "PBE+D3 single point with band energies (4 atoms, 16×16×16 k-mesh, bands at 145 k-points, spin-polarised): 37 s on 4 vCPUs (Intel Xeon).", "s-dftd3, D3 dispersion energies at several volumes (4 atoms): 1 s on 4 vCPUs (AMD EPYC).", "Together these used 19 vCPU-minutes."]}}